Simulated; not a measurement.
{"formula": "K2TiSi6O15", "space_group": "P-1", "property": "effective masses", "method": {"name": "r²SCAN without spin–orbit coupling or phonons, as the bare bands' conductivity masses, averaged over each edge's carriers at 300 K", "program": "The DFT code and BoltzTraP2 26.3.1"}, "notes": ["A carrier's mass is the harmonic mean over directions.", "The distance to the next band is the least at one k-point, among the states within 0.1 eV of the edge.", "A density-of-states mass gives the effective density of states at 300 K, and can lie under the conductivity mass where a band isn't parabolic.", "Values are capped at 50 mₑ. A heavier mass is only rough, and the interpolation's noise can make it far too light.", "Coordinates of k are in the reciprocal axes of the conventional cell.", "The remaining notes are on the crystal's structure and ground state.", "In a wide-gap oxide of Ti, V, Nb, Ta, Mo or W, the gap in r²SCAN is typically 0 to 15% below the measured edge of absorption, by our tests."], "caution": "Some of these results are doubtful; see the notes after them.", "structure": {"cell": {"a": 6.917, "b": 7.28, "c": 7.494, "alpha": 99.28, "beta": 105.72, "gamma": 112.92}, "sites": [["K", "2i", 0.288, 0.7152, 0.8166], ["Ti", "1a", 0, 0, 0], ["Si", "2i", 0.1482, 0.8334, 0.3711], ["Si", "2i", 0.3049, 0.1899, 0.7444], ["Si", "2i", 0.3128, 0.495, 0.3124], ["O", "1h", 0.5, 0.5, 0.5], ["O", "2i", 0.116, 0.2613, 0.6453], ["O", "2i", 0.1152, 0.2685, 0.1906], ["O", "2i", 0.1724, 0.9116, 0.1888], ["O", "2i", 0.2053, 0.6394, 0.3917], ["O", "2i", 0.2644, 0.105, 0.9211], ["O", "2i", 0.3036, 0.0124, 0.5803], ["O", "2i", 0.448, 0.6067, 0.1798]], "relaxed_in": "r²SCAN", "starting_structure": "a measured one from the Crystallography Open Database"}, "values": {"electron_mass_mₑ": 46, "electron_masses_by_direction_mₑ": {"at 7° from a": 20, "at 9° from c": "over 50", "at 2° from the normal to the ac plane": "over 50"}, "electron_density_of_states_mass_mₑ": 17, "effective_density_of_conduction_states_at_300_K_per_cm3": 1.8e+21, "conduction_bottom_at": "zone-boundary point k = (0, 0.5, −0.5)", "distance_to_the_next_conduction_band_eV": 0.04, "hole_mass_mₑ": 5.1, "hole_masses_by_direction_mₑ": {"at 12° from [111]": 2.7, "at 7° from [1−11]": 5.0, "at 17° from [10−1]": 39}, "hole_density_of_states_mass_mₑ": 6.8, "effective_density_of_valence_states_at_300_K_per_cm3": 4.4e+20, "valence_top_at": "zone-boundary point k = (−0.5, 0.5, 0.5)", "distance_to_the_next_valence_band_eV": 0.22}, "ground_state": {"method": "r²SCAN", "program": "dft", "energy_above_hull_meV_per_atom": 0, "magnetic_order": "none"}, "notes_on_the_results": {"notes": ["Electrons, whose edge lies at the zone-boundary point k = (0, 0.5, −0.5): 19.8 mₑ at 7° from a, 85 at 9° from c and 430 at 2° from the normal to the ac plane, with a harmonic mean of 46.5. Their density-of-states mass, with all bands and valleys, is 17.3 mₑ. At the edge's own wavevector, the next band lies 0.13 eV higher. Among the states within 0.1 eV of the edge, that vertical distance falls to about 0.04 eV."], "on_the_method": {"known_error": "We have no test on bands as narrow as its electrons' and holes', whose masses depend strongly on the functional, and whose real carriers often hop as small polarons."}}, "run_times": {"this_property": ["r²SCAN single point with band energies, 4 runs (24 atoms, 36 k-points): from 16 s (bands at 92 k-points) to 26 s (bands at 303 k-points) on 16 vCPUs (AMD EPYC), summing to 86 s.", "BoltzTraP2, band interpolation and Boltzmann transport (24 atoms, 6 bands, 355 irreducible k-points): 3 s on 4 vCPUs (AMD EPYC).", "Together these used 23 vCPU-minutes."]}}